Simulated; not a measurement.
{"formula": "ZnTiN2", "space_group": "Pna2_1", "property": "surface energy and band edges", "of": {"face": "(1 0 0)", "termination": "ZnTiN2, with ZnTiN2 at 0.93 Å beneath it as cut"}, "method": {"name": "r²SCAN on a slab, with HSE06 for the band edges that are marked so", "program": "dft", "known_error": "In our tests on ten faces, ionisation energies were on average 0.4 eV off in HSE06 and 0.8 in r²SCAN, and up to 1.1 and 1.7 too low (MgO), and seven faces' affinities 0.3 and 0.4 eV off on average, and up to 0.9 and 1.2; the surface energy is untested."}, "notes": ["The band edges are the crystal's own, and leave out the face's states in the gap.", "The cut breaks 5.9 Ti–N (1.93 Å) and 5.9 Zn–N (2.05 Å) bonds per nm², for the two new faces together.", "The slab is bare and stoichiometric. A learned potential (PET-OMat) chose its cut and starting positions, from which r²SCAN relaxed it, with its middle held. A reconstruction may have been missed.", "The remaining notes are on the crystal's structure and ground state.", "The gap in r²SCAN is typically 20 to 30% too narrow, by our tests."], "caution": "The crystal's structure or ground state is in some doubt; see the notes after the results.", "structure": {"cell": {"a": 5.653, "b": 6.525, "c": 5.189}, "sites": [["Zn", "4a", 0.0867, 0.124, 0], ["Ti", "4a", 0.0835, 0.6258, 0.0008], ["N", "4a", 0.0709, 0.6147, 0.6301], ["N", "4a", 0.0896, 0.1349, 0.6058]], "relaxed_in": "r²SCAN", "starting_structure": "a calculated one from the Materials Project", "slab": {"atoms": 48, "thickness_A": 17.0, "surface_cell": {"a": 5.19, "b": 6.52, "gamma": 90.0}}}, "values": {"surface_energy_J_per_m2": 1.73, "ionisation_energy_eV": 4.79, "electron_affinity_eV": 2.1, "ionisation_energy_hse06_eV": 5.25, "electron_affinity_hse06_eV": 1.71, "gap_at_face_eV": 1.72, "filled_surface_states_above_valence_top_eV": 0.31, "empty_surface_states_below_conduction_bottom_eV": 0.66, "tensile_surface_stress_averaged_over_directions_N_per_m": -0.2, "outer_atoms_move_out_from_slab_middle_A": {"N": -0.06, "Ti": -0.03, "Zn": -0.39}}, "ground_state": {"method": "r²SCAN", "program": "dft", "energy_above_hull_meV_per_atom": 0, "magnetic_order": "none"}, "notes_on_the_results": {"notes": ["The remaining notes are on the crystal's structure and ground state.", "Only estimates put some other structures of this formula higher, so one may still be lower. They rest partly on a stored DFT result in the DFT code's r²SCAN, and partly on a structure that a learned potential relaxed, and DFT didn't."]}, "run_times": {"this_property": ["The learned potential PET-OMat, first guess at the structure, which DFT may not use (16 atoms): 8 s on 4 vCPUs (AMD EPYC).", "The learned potential PET-OMat, screening and relaxations of candidate slabs, 3 runs (at most 128 atoms): from 35 s (1 face) to 6.4 min (13 faces) on 16 vCPUs (Intel Xeon), summing to 9.1 min.", "r²SCAN relaxation in a fixed cell, 2 runs (32 atoms, 12 k-points, cell with vacuum): 43 s (5 steps) and 64 s (6 steps) on 4 vCPUs (Intel Xeon 6975P-C).", "r²SCAN single point, 5 runs: from 8 s (16 atoms, 80 k-points) to 2.0 min (16 atoms, 1,232 k-points) on 4 vCPUs, summing to 4.4 min.", "r²SCAN relaxation in a fixed cell, 6 runs (cell with vacuum): from 11 s (32 atoms, 12 k-points, 5 steps) to 28 s (80 atoms, 8 k-points, 6 steps) on 16 vCPUs (AMD EPYC), summing to 1.7 min.", "r²SCAN single point, 7 runs (cell with vacuum): from 9 s (48 atoms, 12 k-points) to 7.2 min (80 atoms, 77 k-points) on 16 vCPUs, summing to 9.0 min.", "r²SCAN single point, 6 runs: from 11 s (16 atoms, 72 k-points) to 26 s (48 atoms, 6 k-points, cell with vacuum) on 4 vCPUs (AMD EPYC), summing to 1.8 min.", "r²SCAN single point with band energies, 4 runs (cell with vacuum): from 30 s (48 atoms, 16 k-points, bands at 38 k-points) to 2.8 min (80 atoms, 12 k-points, bands at 22 k-points) on 16 vCPUs, summing to 4.4 min.", "r²SCAN single point with band energies, 2 runs (16 atoms, bands at 1 k-point): 7 s (32 k-points) and 9 s (54 k-points) on 4 vCPUs (AMD EPYC).", "HSE06 single point with band energies (16 atoms, 54 k-points, bands at 6 k-points): 43 s on 16 vCPUs (AMD EPYC).", "HSE06 single point, 4 runs (cell with vacuum): from 26 s (32 atoms, 6 k-points) to 69 s (48 atoms, 6 k-points) on 16 vCPUs, summing to 3.2 min.", "Together these used 8.1 vCPU-hours.", "These runs were for 5 cuts of its faces together."]}}